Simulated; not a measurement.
{"formula": "K2Te", "space_group": "Fm-3m", "property": "orbital make-up of the electronic states", "method": {"name": "r²SCAN+rVV10, with Löwdin's projections of the states", "program": "our DFT code", "known_error": "In our tests on 61 crystals, our DFT code and VASP agreed within 0.05 eV on a centre and 1 point on a share nine times in ten, but another choice of orbitals often changes a share by 10 to 60% of itself, and typically moves a centre by 0.1 eV, or by 0.3 for an early metal's d and 0.7 for a metal's p."}, "notes": ["Our DFT code projects the states on free atoms' orbitals, made orthogonal by Löwdin's method, and our own script averages over energy, so counts and shares are approximate.", "A shell's centre is the mean energy of the middle 80% of its filled states, over all its element's atoms, and its marks are the means around their 10% and 90% points. Its count includes its share of the bonds, so a formally empty shell has one too.", "Energies are from the valence-band top, and states are counted down to −17 eV. A shell may have gaps between its marks, so its centre is a mean and needn't be a level. Weight in a distant band can pull a mark far out, and the centre too.", "The shares of the highest filled and the lowest empty state are means over any states that are degenerate with them. Those within 0.3 eV can differ, since a flatter band nearby can outweigh that state.", "These states are calculated without spin–orbit coupling, which would split Te 5p.", "The remaining notes are on the crystal's structure and ground state.", "The gap in r²SCAN+rVV10 is typically 20 to 30% too narrow, by our tests.", "With spin–orbit coupling a gap in r²SCAN+rVV10 is usually too narrow, so it needn't be nearer the real one than the gap without."], "caution": "Some of these results are doubtful; see the notes after them.", "structure": {"cell": {"a": 8.12}, "sites": [["K", "8c", 0.25, 0.25, 0.25], ["Te", "4a", 0, 0, 0]], "relaxed_in": "r²SCAN+rVV10", "starting_structure": "a measured one from the Crystallography Open Database"}, "values": {"filled_shells": {"K 3p": {"electrons_per_atom": 6.0, "centre_eV": -13.37, "lower_mark_eV": -13.5, "upper_mark_eV": -13.3}, "Te 5s": {"electrons_per_atom": 1.8, "centre_eV": -8.65, "lower_mark_eV": -8.7, "upper_mark_eV": -8.6}, "Te 5p": {"electrons_per_atom": 5.4, "centre_eV": -0.21, "lower_mark_eV": -0.6, "upper_mark_eV": 0.0}}, "shares_within_0.3_eV_of_the_valence_band_top_percent": {"Te 5p": 95, "the rest": 5}, "shares_within_0.3_eV_of_the_conduction_band_bottom_percent": {"Te 5s": 19, "Te 5p": 4, "the rest": 77}, "shares_of_the_highest_filled_state_percent": {"Te 5p": 97, "the rest": 3}, "shares_of_the_lowest_empty_state_percent": {"Te 5s": 21, "the rest": 79}}, "ground_state": {"method": "r²SCAN+rVV10", "program": "our DFT code", "energy_above_hull_meV_per_atom": 0, "magnetic_order": "none"}, "notes_on_the_results": {"notes": ["The highest energy at which K 3p holds most of the states is −13.25 eV, and the next band begins 4.45 eV above that.", "The rest of the states lies in shells that aren't named, such as most elements' outer s, or in no orbital, as between the atoms. At the conduction-band bottom it is so large that the named shells are a poor description. Most metals' empty p shells aren't projected on, so their neighbours' counts and shares take in part of that weight."]}, "run_times": {"this_property": ["Our DFT code, r²SCAN+rVV10 single point with density of states (3 atoms, 6×6×6 k-mesh, 12×12×12 k-mesh for the density of states): 9 s on 4 vCPUs (AMD EPYC)."]}}